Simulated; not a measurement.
{"formula": "Sr4Ti3O10", "space_group": "I4/mmm", "property": "relaxed structure and formation energy", "method": {"name": "r²SCAN", "program": "dft", "known_error": "On oxides and halides in our tests, it missed measured formation enthalpies by 0.07 eV per atom and volumes by 1% on average. Its competing phases and elements may have used one too. Put on one zero, their energies agreed within 0.13 meV per atom in nine of ten, but about one magnetic run in fifty ended in another state."}, "notes": ["A learned potential took the relaxation's first steps, and DFT finished it. No distortion of lower symmetry was looked for, except any that an order of spins or orbitals brings, so the crystal may be unstable against one.", "The hull is built from a list of measured and predicted phases of these elements, in the same method. Most of those were relaxed by a learned potential and then loosely by DFT, which in a few left the potential's cell as it was.", "In our tests the cohesive energies of 22 transition metals missed by 0.4 eV per atom on average, and a compound carries its elements' errors in proportion.", "A label such as Sr1 counts that element's sites, in the structure's order.", "The formation energy is relative to fcc Sr (ferromagnetic in r²SCAN, unlike the real metal; the moments lower that metal by about 8 meV per Sr atom), ω-Ti (lower in r²SCAN than its usual form) and O₂ molecules.", "Our list of phases has no other structure of this formula, so none was compared.", "The gap in r²SCAN is typically 20 to 30% too narrow, by our tests."], "structure": {"cell": {"a": 3.905, "c": 28.145}, "sites": [["Sr", "4e", 0, 0, 0.2976], ["Sr", "4e", 0, 0, 0.4315], ["Ti", "2a", 0, 0, 0], ["Ti", "4e", 0, 0, 0.1401], ["O", "4c", 0, 0.5, 0], ["O", "4e", 0, 0, 0.0694], ["O", "4e", 0, 0, 0.2093], ["O", "8g", 0, 0.5, 0.1389]], "relaxed_in": "r²SCAN", "before_relaxation": {"source": "a calculated one from the Materials Project", "space_group": "I4/mmm", "cell": {"a": 3.911, "c": 28.183}, "sites": [["Sr", "4e", 0, 0, 0.2976], ["Sr", "4e", 0, 0, 0.4315], ["Ti", "2a", 0, 0, 0], ["Ti", "4e", 0, 0, 0.1401], ["O", "4c", 0, 0.5, 0], ["O", "4e", 0, 0, 0.0695], ["O", "4e", 0, 0, 0.2094], ["O", "8g", 0, 0.5, 0.1389]]}}, "values": {"formation_energy_eV_per_atom": -3.413, "energy_above_hull_meV_per_atom": 0, "cohesive_energy_eV_per_atom": 6.33, "band_gap_eV": 2.27, "gap_is_direct": false, "least_direct_gap_eV": 2.61, "density_g_per_cm3": 5.06, "volume_Å3_per_atom": 12.62, "magnetic_order": "none", "dimensions_of_bonding": 3, "is_polar": false, "nearest_neighbours_Å": {"Ti–O": 1.95, "Sr–O": 2.49}, "neighbours": {"Sr1": "9 O (1 at 2.49, 4 at 2.65 and 4 at 2.77 Å)", "Sr2": "12 O (4 at 2.74, 4 at 2.76 and 4 at 2.78 Å) [SrO₁₂ cuboctahedron]", "Ti1 and Ti2": "6 O at 1.95 to 1.99 Å [TiO₆ octahedron]", "O1, O2 and O4": "2 Ti at 1.95 to 1.99 Å (178 to 180° apart) and 4 Sr at 2.65 to 2.78 Å", "O3": "1 Ti at 1.95 Å and 5 Sr (1 at 2.49 and 4 at 2.77 Å)"}, "shortest_distances_of_other_pairs_Å": {"Sr–Ti": 3.27, "Sr–Sr": 3.77, "Ti–Ti": 3.9}, "lowest_mixture_of_other_formulas": [{"formula": "Sr3Ti2O7", "space_group": "I4/mmm", "share_of_atoms": 0.706, "formation_energy_eV_per_atom": -3.395, "structure_is_from": "the Materials Project"}, {"formula": "SrTiO3", "space_group": "I4/mcm", "share_of_atoms": 0.294, "formation_energy_eV_per_atom": -3.454, "structure_is_from": "the Materials Project"}], "energy_above_that_mixture_meV_per_atom": -1}, "measured": ["The measured static permittivity is 76.1, a mean over directions, at room temperature, on a polycrystal (quoted by Orloff et al., arXiv:0902.1572, 2009).", "Measured on Sr4Ti3O10 (I4/mmm): band gap 3.39 eV (film, 49.3 nm, in the basal plane, ellipsometry and reflectivity)."], "notes_on_the_results": {"notes": ["Through its 9 O, Sr1 shares faces with 5 Sr and 4 Ti, edges with 4 Sr, and corners with 8 Sr and 1 Ti. Through its 12 O, Sr2 shares faces with 6 Sr and 8 Ti, and corners with 12 Sr. Through its 6 O, Ti1 shares faces with 8 Sr, and corners with 6 Ti (Ti–O–Ti 180°). Through its 6 O, Ti2 shares faces with 8 Sr, and corners with 1 Sr and 5 Ti (Ti–O–Ti 178 to 180°).", "The relaxed crystal is itself among the listed phases, one from the Materials Project, and the Materials Project or the COD lists a sample in its space group.", "No moments survive from a start with parallel spins.", "The band gap is indirect, from the zone-boundary point k = (0.5, 0.5, 0) to Γ. The least direct gap lies at Γ. Here k is in the reciprocal axes of the conventional cell."]}, "run_times": {"relaxation_and_ground_state": ["r²SCAN single point, 2 runs (17 atoms): 13 s (200 k-points) and 18 s (49 k-points, spin-polarised) on 4 vCPUs (Intel Xeon).", "r²SCAN relaxation (17 atoms, 49 k-points, 5 steps): 12 s on 4 vCPUs (Intel Xeon).", "r²SCAN single point with band energies, 2 runs (17 atoms, 49 k-points): 8 s (bands at 11 k-points) and 11 s (bands at 44 k-points) on 4 vCPUs (Intel Xeon).", "Together these used 4.1 vCPU-minutes."]}}